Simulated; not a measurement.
{"formula": "C10H2Cl4F3NO2", "space_group": "P-1", "property": "relaxed structure and formation energy", "method": {"name": "r²SCAN+rVV10", "program": "dft", "known_error": "On molecular and organic crystals with hydrogen in our tests, none with a Hubbard U, it put 14 formation energies 0.1 eV per atom below their measured enthalpies, and made volumes 5% too small, on average. Its competing phases and elements may have used any of our builds. Put on one zero, their energies agreed within 0.13 meV per atom in nine of ten, but about one magnetic run in fifty ended in another state."}, "notes": ["The hull is built from a list of measured and predicted phases of these elements, in the same method. Most of those were relaxed by a learned potential and then loosely by DFT, which in a few left the potential's cell as it was.", "The cohesive energy is relative to free atoms, and not to free molecules.", "An organic compound can lie far above the hull and still keep, since its bonds change only over high barriers.", "The groups are judged by their atoms' distances, and leave out bonds to metals.", "A label such as C1 counts that element's sites, in the structure's order.", "The formation energy is relative to graphite, H₂ molecules, O₂ molecules, N₂ molecules, Cl₂ molecules and F₂ molecules.", "Our list of phases has no other structure of this formula, so none was compared.", "In a crystal of molecules, the gap in r²SCAN+rVV10 was typically 35 to 45% narrower than by G₀W₀ in our tests."], "values": {"formation_energy_eV_per_atom": -0.552, "energy_above_hull_meV_per_atom": 145, "cohesive_energy_eV_per_atom": 5.1, "band_gap_eV": 2.84, "gap_is_direct": false, "least_direct_gap_eV": 2.86, "density_g_per_cm3": 2.05, "volume_Å3_per_atom": 13.53, "magnetic_order": "none", "covalent_groups_of_non_metals_per_formula_unit": {"C10H2Cl4F3NO2": 1}, "dimensions_of_bonding": 0, "is_polar": false, "nearest_neighbours_Å": {"C–H": 1.09, "C–O": 1.21, "C–F": 1.34, "C–C": 1.38, "C–N": 1.4, "C–Cl": 1.7}, "neighbours": {"C1 and C5": "3 C at 1.38 to 1.49 Å", "C2 and C7": "1 O at 1.21 Å, 1 N at 1.40 Å and 1 C at 1.48 to 1.49 Å", "C3, C4, C8 and C10": "2 C at 1.38 to 1.41 Å (118 to 121° apart) and 1 Cl at 1.70 to 1.71 Å", "C6": "3 F (1 at 1.34 and 2 at 1.35 Å) and 1 C at 1.51 Å", "C9": "2 H at 1.09 Å (110° apart), 1 N at 1.44 Å and 1 C at 1.51 Å (N–C–C 113°)", "H1 and H2": "1 C at 1.09 Å", "O1 and O2": "1 C at 1.21 Å", "N": "3 C (2 at 1.40 and 1 at 1.44 Å)", "Cl1, Cl2, Cl3 and Cl4": "1 C at 1.70 to 1.71 Å", "F1, F2 and F3": "1 C at 1.34 to 1.35 Å"}, "lowest_mixture_of_other_formulas": [{"formula": "C", "share_of_atoms": 0.322}, {"formula": "C2Cl6", "space_group": "Pnma", "share_of_atoms": 0.212, "formation_energy_eV_per_atom": -0.301, "structure_is_from": "the Materials Project"}, {"formula": "CF4", "space_group": "C2/c", "share_of_atoms": 0.171, "formation_energy_eV_per_atom": -2.036, "structure_is_from": "the Materials Project"}, {"formula": "CO2", "space_group": "Pa-3", "share_of_atoms": 0.136, "formation_energy_eV_per_atom": -1.384, "structure_is_from": "the Materials Project"}, {"formula": "NH4Cl", "space_group": "P-43m", "share_of_atoms": 0.136, "formation_energy_eV_per_atom": -0.706, "structure_is_from": "the Materials Project"}, {"formula": "N2", "space_group": "P4_2/mnm", "share_of_atoms": 0.023, "formation_energy_eV_per_atom": -0.047, "structure_is_from": "the Materials Project"}], "energy_above_that_mixture_meV_per_atom": 145}, "measured": ["Measured at 113 K: a = 4.943 Å, b = 10.759 Å, c = 12.130 Å, α = 101.37°, β = 101.18° and γ = 92.70° (Fu et al., Acta Crystallographica E, 2010; COD 2226738). The relaxed volume is 3.7% smaller. In the measured cell, the relaxed fractional coordinates put every atom within 0.20 Å of its measured place.", "Measured: volume 14.04 Å³/atom (113 K, diffraction)."], "structure": {"cell": {"a": 4.789, "b": 10.842, "c": 12.069, "alpha": 102.31, "beta": 102.35, "gamma": 92.72}, "sites": [["C", "2i", 0.0611, 0.4926, 0.2107], ["C", "2i", 0.0752, 0.3813, 0.6315], ["C", "2i", 0.0686, 0.386, 0.1253], ["C", "2i", 0.0909, 0.7266, 0.875], ["C", "2i", 0.105, 0.51, 0.7079], ["C", "2i", 0.1052, 0.9196, 0.3453], ["C", "2i", 0.2206, 0.6206, 0.239], ["C", "2i", 0.2431, 0.7308, 0.7884], ["C", "2i", 0.2434, 0.8159, 0.3976], ["C", "2i", 0.2555, 0.6205, 0.7045], ["H", "2i", 0.2094, 0.8282, 0.4856], ["H", "2i", 0.4723, 0.8256, 0.401], ["O", "2i", 0.1896, 0.341, 0.5527], ["O", "2i", 0.4046, 0.6596, 0.197], ["N", "2i", 0.122, 0.6909, 0.3323], ["Cl", "2i", 0.1034, 0.8581, 0.9823], ["Cl", "2i", 0.2632, 0.3888, 0.0222], ["Cl", "2i", 0.4212, 0.87, 0.7864], ["Cl", "2i", 0.4536, 0.6249, 0.6032], ["F", "2i", 0.1459, 0.916, 0.2383], ["F", "2i", 0.1801, 0.0877, 0.663], ["F", "2i", 0.2173, 0.0343, 0.4129]], "relaxed_in": "r²SCAN+rVV10", "before_relaxation": {"source": "a measured one from the Crystallography Open Database", "space_group": "P-1", "cell": {"a": 4.943, "b": 10.759, "c": 12.13, "alpha": 101.37, "beta": 101.18, "gamma": 92.7}, "sites": [["C", "2i", 0.0635, 0.4908, 0.2101], ["C", "2i", 0.0657, 0.3829, 0.6312], ["C", "2i", 0.0662, 0.3848, 0.1248], ["C", "2i", 0.0966, 0.7256, 0.8758], ["C", "2i", 0.1009, 0.5113, 0.7088], ["C", "2i", 0.116, 0.9178, 0.3454], ["C", "2i", 0.2256, 0.6176, 0.2385], ["C", "2i", 0.2506, 0.7288, 0.7912], ["C", "2i", 0.2519, 0.8126, 0.3946], ["C", "2i", 0.2573, 0.62, 0.7068], ["H", "2i", 0.2347, 0.8226, 0.4757], ["H", "2i", 0.4515, 0.8199, 0.3931], ["O", "2i", 0.1734, 0.3435, 0.552], ["O", "2i", 0.4074, 0.6548, 0.1964], ["N", "2i", 0.1296, 0.6875, 0.3313], ["Cl", "2i", 0.1097, 0.8566, 0.9824], ["Cl", "2i", 0.2619, 0.3876, 0.0224], ["Cl", "2i", 0.4393, 0.8663, 0.7913], ["Cl", "2i", 0.4568, 0.6234, 0.606], ["F", "2i", 0.1393, 0.9135, 0.2375], ["F", "2i", 0.1532, 0.0839, 0.653], ["F", "2i", 0.2343, 0.0307, 0.4067]]}}, "notes_on_the_results": {"notes": ["DFT reaches this structure both by itself and after a learned potential has taken the relaxation's first steps. No distortion of lower symmetry was looked for, except any that an order of spins or orbitals brings, so the crystal may be unstable against one.", "The strongest bonds, judged by their lengths, form separate C₁₀H₂O₂NCl₄F₃ groups, and the shortest contact between those is H–F at 2.23 Å. Between atoms other than H it is O–Cl at 2.86 Å.", "No moments survive from a start with parallel spins.", "The band gap is indirect, from the zone-boundary point k = (−0.5, 0.5, 0.5) to the zone-boundary point k = (0.5, 0, 0). The least direct gap lies at a point near k = (−0.48, 0.42, 0.63). Here k is in the reciprocal axes of the conventional cell."]}, "run_times": {"relaxation_and_ground_state": ["The learned potential PET-MAD, first guess at the structure, which DFT may not use (44 atoms): 35 s on 4 vCPUs (AMD EPYC).", "r²SCAN+rVV10 single point, 2 runs (44 atoms, spin-polarised): 11 s (16 k-points) and 13 s (20 k-points) on 16 vCPUs (AMD EPYC).", "r²SCAN+rVV10 relaxation, 4 runs (44 atoms): from 16 s (20 k-points, 2 steps) to 40 s (16 k-points, 14 steps) on 16 vCPUs (Intel Xeon), summing to 2.0 min.", "r²SCAN+rVV10 single point with band energies, 3 runs (44 atoms, 20 k-points): from 21 s (bands at 30 k-points) to 43 s (bands at 76 k-points) on 16 vCPUs (Intel Xeon), summing to 1.8 min.", "Together these used 68 vCPU-minutes."]}}